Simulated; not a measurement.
{"formula": "Mn2CrTiTe6", "space_group": "R3", "property": "relaxed structure and formation energy", "method": {"name": "r²SCAN+rVV10", "program": "dft", "known_error": "On compounds with a large volume per atom in our tests, it missed measured formation enthalpies by 0.06 eV per atom and volumes by 1.7% on average. Its competing phases and elements may have used any of our builds. Put on one zero, their energies agreed within 0.13 meV per atom in nine of ten, but about one magnetic run in fifty ended in another state."}, "notes": ["A learned potential took the relaxation's first steps, and DFT finished it. No distortion of lower symmetry was looked for, except any that an order of spins or orbitals brings, so the crystal may be unstable against one.", "The values with spin–orbit coupling rest on a further run, with no atom moved and the spins started along c. All the others leave it out.", "The hull is built from a list of measured and predicted phases of these elements, in the same method. Most of those were relaxed by a learned potential and then loosely by DFT, which in a few left the potential's cell as it was.", "In our tests the cohesive energies of 22 transition metals missed by 0.4 eV per atom on average, and a compound carries its elements' errors in proportion.", "The states at the Fermi level are averaged over about 0.1 eV.", "A label such as Mn1 counts that element's sites, in the structure's order.", "Our list of phases has no other structure of this formula, so none was compared.", "r²SCAN+rVV10 can give a metal moments that are too large, or that the real one lacks, and can choose the wrong order."], "values": {"formation_energy_eV_per_atom": -0.54, "energy_above_hull_meV_per_atom": 57, "cohesive_energy_eV_per_atom": 3.6, "band_gap_eV": 0.0, "states_at_fermi_level_per_eV_per_atom": 0.35, "unenhanced_sommerfeld_coefficient_mJ_per_K2_per_mol_of_atoms": 0.83, "density_g_per_cm3": 6.23, "volume_Å3_per_atom": 25.98, "magnetic_order": "ferromagnetic", "kind_of_order_is_decided_in_this_method": true, "net_moment_μB_per_formula_unit": 12.07, "formation_energy_with_spin_orbit_eV_per_atom": -0.536, "band_gap_with_spin_orbit_eV": 0.0, "states_at_fermi_level_with_spin_orbit_per_eV_per_atom": 0.35, "dimensions_of_bonding": 3, "is_polar": true, "nearest_neighbours_Å": {"Cr–Te": 2.75, "Mn–Te": 2.76, "Ti–Te": 2.78}, "neighbours": {"Mn1": "6 Te (3 at 2.76 and 3 at 2.81 Å) [MnTe₆ octahedron, angles 86 to 97°]", "Mn2": "6 Te (3 at 2.76 and 3 at 2.82 Å) and 1 Ti at 3.27 Å [MnTe₆ octahedron, angles 86 to 98°]", "Cr": "6 Te (3 at 2.75 and 3 at 2.78 Å) [CrTe₆ octahedron, angles 87 to 96°]", "Ti": "6 Te at 2.78 Å and 1 Mn at 3.27 Å [TiTe₆ octahedron, angles 87 to 95°]", "Te1": "1 Cr at 2.75 Å, 2 Mn at 2.76 and 2.82 Å and 1 Ti at 2.78 Å", "Te2": "2 Mn at 2.76 and 2.81 Å, 1 Ti at 2.78 Å and 1 Cr at 2.78 Å"}, "shortest_distances_of_other_pairs_Å": {"Mn–Cr": 3.3}, "lowest_mixture_of_other_formulas": [{"formula": "TiTe2", "space_group": "P-3m1", "share_of_atoms": 0.3, "formation_energy_eV_per_atom": -0.83, "structure_is_from": "the Materials Project"}, {"formula": "MnCr2Te4", "space_group": "Fd-3m", "share_of_atoms": 0.28, "formation_energy_eV_per_atom": -0.494, "structure_is_by_analogy": true}, {"formula": "MnTe", "space_group": "P4/nmm", "share_of_atoms": 0.24, "formation_energy_eV_per_atom": -0.568, "structure_is_from": "our own calculations"}, {"formula": "Mn2CrTe6", "space_group": "P-31m", "share_of_atoms": 0.18, "formation_energy_eV_per_atom": -0.409, "structure_is_from": "Alexandria"}], "energy_above_that_mixture_meV_per_atom": 57}, "structure": {"cell": {"a": 7.012, "c": 18.3}, "sites": [["Mn", "3a", 0, 0, 0], ["Mn", "3a", 0, 0, 0.4987], ["Cr", "3a", 0, 0, 0.1802], ["Ti", "3a", 0, 0, 0.6776], ["Te", "9b", -0.0019, 0.6753, 0.5903], ["Te", "9b", 0.0143, 0.3426, 0.758]], "relaxed_in": "r²SCAN+rVV10", "before_relaxation": {"source": "a calculated one from the Alexandria database", "space_group": "R3", "cell": {"a": 7.031, "c": 18.239}, "sites": [["Mn", "3a", 0, 0, 0], ["Mn", "3a", 0, 0, 0.499], ["Cr", "3a", 0, 0, 0.1784], ["Ti", "3a", 0, 0, 0.6755], ["Te", "9b", 0.0007, 0.675, 0.5885], ["Te", "9b", 0.012, 0.3437, 0.7565]]}}, "notes_on_the_results": {"notes": ["Through its 6 Te, Mn1 shares a face with 1 Cr, edges with 3 Ti, and corners with 6 Mn (Mn–Te–Mn 130 to 131°) and 3 Cr. Through its 6 Te, Mn2 shares a face with 1 Ti, edges with 3 Cr, and corners with 6 Mn (Mn–Te–Mn 130 to 131°) and 3 Ti. Through its 6 Te, Cr shares a face with 1 Mn, edges with 3 Mn, and corners with 3 Mn and 6 Ti. Through its 6 Te, Ti shares a face with 1 Mn, edges with 3 Mn, and corners with 3 Mn and 6 Cr.", "The formation energy is relative to antiferromagnetic δ-Mn (lower in r²SCAN+rVV10 than its usual form), antiferromagnetic bcc Cr, ω-Ti (lower in r²SCAN+rVV10 than its usual form) and trigonal Te.", "The MnTe in the mixture lies 12 meV per atom below its usual form, which is in space group P6_3/mmc (COD 1537607)."]}, "run_times": {"relaxation_and_ground_state": ["The learned potential PET-OMat, first guess at the structure, which DFT may not use (10 atoms): 10 s on 4 vCPUs (AMD EPYC).", "r²SCAN+rVV10 single point (10 atoms, 50 k-points, spin-polarised): 12 s on 4 vCPUs (AMD EPYC).", "r²SCAN+rVV10 single point, 38 runs (spin-polarised): from 12 s (10 atoms, 6×6×6 k-mesh, light settings) to 98 s (20 atoms, 196 k-points) on 16 vCPUs (AMD EPYC), summing to 22 min.", "r²SCAN+rVV10 relaxation, 3 runs (spin-polarised): from 34 s (10 atoms, 196 k-points, 6 steps) to 2.2 min (20 atoms, 90 k-points, 6 steps) on 16 vCPUs (AMD EPYC), summing to 4.2 min.", "r²SCAN+rVV10 single point with band energies (10 atoms, 7×7×7 k-mesh, bands at 172 k-points, spin-polarised): 67 s on 16 vCPUs (AMD EPYC).", "r²SCAN+rVV10 single point with density of states (10 atoms, 4×4×4 k-mesh, 8×8×8 k-mesh for the density of states, spin-polarised): 22 s on 16 vCPUs (AMD EPYC).", "r²SCAN+rVV10+SOC single point with density of states (10 atoms, 4×4×4 k-mesh, 8×8×8 k-mesh for the density of states): 78 s on 16 vCPUs (AMD EPYC).", "Together these used 7.6 vCPU-hours."]}}